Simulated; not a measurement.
{"series": "A free film of monoclinic (P2₁/c) ZrO2 with (111) faces, 6 layers of cations thick, at its crystal's own lattice, bare, doped with 1 × (a dopant's neutral group) in the cell", "what_changes": "the dopant", "about": "These values are gathered from the members' own records, and the series may have further members that aren't given here. A pair of members is compared in the methods that have both. The methods disagree on it if two put it in opposite orders, each by more than any stated margin, and it's otherwise too close to tell if one is within that margin. Signs are counted likewise. A percentage is null where the mean size is within the margin. Agreement between methods doesn't show that they're right.", "quantities": [{"quantity": "the segregation energy from the middle to the top layer, in eV for each atom of the first-named dopant", "methods_and_checks": ["Single points, in VASP unless another code is named, on r²SCAN+rVV10 structures that the learned potential PET-MAD searched, at 0 K with static nuclei. One-shot HSE06 is HSE06's energy and levels on r²SCAN+rVV10's orbitals, without self-consistency. Each member is in the lowest form that was found to keep its phase and its dopants' depth, and their sites in those needn't be alike. r²SCAN+rVV10's segregation energies, against 4 estimated from annealed surfaces (Y in ZrO2 and Al2O3, Ca in MgO and Mg in Al2O3): 143% off on average (our mark is 50%), and 3 are too large in size; 4 of 4 have the right sign. This missed our marks. Their trends across dopants, and the solution energies, are unchecked. A search with twice the effort, from another seed, found a lower form, by over 0.05 eV a cell, in 3 of 35 of the dopants' depths that keep their phase. The largest gain was 1.05 eV a cell, or 70% of their mean solution energy."], "members": [{"member": "2 N for O and 1 O vacancy", "note": "Its record lists doubts. With the dopants in the second layer, the O vacancy has ended at or partly at the top face, so the values there include its own segregation.", "r²SCAN+rVV10": -0.571, "r²SCAN": -0.531, "PBEsol": -0.506, "LDA": -0.572, "one-shot HSE06": -0.506}, {"member": "1 Sr for Zr and 1 O vacancy", "note": "Its record lists doubts.", "r²SCAN+rVV10": -2.011, "r²SCAN": -1.947, "PBEsol": -1.822, "LDA": -1.917, "one-shot HSE06": -2.005}, {"member": "1 Al for Zr and 1 interstitial H", "note": "Its record lists doubts.", "r²SCAN+rVV10": -0.956, "r²SCAN": -0.932, "PBEsol": -0.9, "LDA": -1.038, "one-shot HSE06": -1.104}, {"member": "1 La for Zr and 1 interstitial H", "r²SCAN+rVV10": -2.518, "r²SCAN": -2.54, "PBEsol": -2.343, "LDA": -2.407, "one-shot HSE06": -2.671}, {"member": "2 Al for Zr and 1 O vacancy", "r²SCAN+rVV10": -0.911, "r²SCAN": -0.887, "PBEsol": -0.76, "LDA": -0.779, "one-shot HSE06": -0.887}, {"member": "2 Gd for Zr and 1 O vacancy", "r²SCAN+rVV10": -0.971, "r²SCAN": -0.942, "PBEsol": -0.88, "LDA": -0.908, "one-shot HSE06": -0.922}, {"member": "2 La for Zr and 1 O vacancy", "r²SCAN+rVV10": -1.478, "r²SCAN": -1.462, "PBEsol": -1.427, "LDA": -1.517, "one-shot HSE06": -1.534}, {"member": "2 Y for Zr and 1 O vacancy", "r²SCAN+rVV10": -0.89, "r²SCAN": -0.849, "PBEsol": -0.787, "LDA": -0.816, "one-shot HSE06": -0.828}, {"member": "1 Ge for Zr", "note": "Its record lists doubts.", "r²SCAN+rVV10": -0.728, "r²SCAN": -0.747, "PBEsol": -0.774, "LDA": -0.802, "one-shot HSE06": -0.932}, {"member": "1 Si for Zr", "r²SCAN+rVV10": -1.67, "r²SCAN": -1.597, "PBEsol": -1.614, "LDA": -1.811, "one-shot HSE06": -1.665}, {"member": "1 Ti for Zr", "r²SCAN+rVV10": -0.26, "r²SCAN": -0.28, "PBEsol": -0.333, "LDA": -0.318, "one-shot HSE06": -0.395}], "agreement": {"margin": 0.03, "all methods": {"on_each_member's_sign": {"agree": 11, "disagree": 0}, "on_each_pair's_order": {"agree": 50, "disagree": 3, "too_close_to_tell": 2}}, "r²SCAN against r²SCAN+rVV10": {"on_each_member's_sign": {"agree": 11, "disagree": 0}, "on_each_pair's_order": {"agree": 53, "disagree": 0, "too_close_to_tell": 2}, "mean_difference": 0.0227, "mean_absolute_difference_as_percent_of_the_mean_size": 2.9, "mean_absolute_difference_in_changes_between_members_as_percent_of_their_mean_size": 4.9}, "PBEsol against r²SCAN+rVV10": {"on_each_member's_sign": {"agree": 11, "disagree": 0}, "on_each_pair's_order": {"agree": 51, "disagree": 0, "too_close_to_tell": 4}, "mean_difference": 0.0744, "mean_absolute_difference_as_percent_of_the_mean_size": 8.1, "mean_absolute_difference_in_changes_between_members_as_percent_of_their_mean_size": 12.4}, "LDA against r²SCAN+rVV10": {"on_each_member's_sign": {"agree": 11, "disagree": 0}, "on_each_pair's_order": {"agree": 51, "disagree": 0, "too_close_to_tell": 4}, "mean_difference": 0.00718, "mean_absolute_difference_as_percent_of_the_mean_size": 6.7, "mean_absolute_difference_in_changes_between_members_as_percent_of_their_mean_size": 14.2}, "one-shot HSE06 against r²SCAN+rVV10": {"on_each_member's_sign": {"agree": 11, "disagree": 0}, "on_each_pair's_order": {"agree": 50, "disagree": 2, "too_close_to_tell": 3}, "mean_difference": -0.0441, "mean_absolute_difference_as_percent_of_the_mean_size": 7.0, "mean_absolute_difference_in_changes_between_members_as_percent_of_their_mean_size": 15.0}}}, {"quantity": "the segregation energy from the middle to the second layer, in eV for each atom of the first-named dopant", "methods_and_checks": ["Single points, in VASP unless another code is named, on r²SCAN+rVV10 structures that the learned potential PET-MAD searched, at 0 K with static nuclei. One-shot HSE06 is HSE06's energy and levels on r²SCAN+rVV10's orbitals, without self-consistency. Each member is in the lowest form that was found to keep its phase and its dopants' depth, and their sites in those needn't be alike. r²SCAN+rVV10's segregation energies, against 4 estimated from annealed surfaces (Y in ZrO2 and Al2O3, Ca in MgO and Mg in Al2O3): 143% off on average (our mark is 50%), and 3 are too large in size; 4 of 4 have the right sign. This missed our marks. Their trends across dopants, and the solution energies, are unchecked. A search with twice the effort, from another seed, found a lower form, by over 0.05 eV a cell, in 3 of 35 of the dopants' depths that keep their phase. The largest gain was 1.05 eV a cell, or 70% of their mean solution energy."], "members": [{"member": "2 N for O and 1 O vacancy", "note": "Its record lists doubts. With the dopants in the second layer, the O vacancy has ended at or partly at the top face, so the values there include its own segregation.", "r²SCAN+rVV10": -0.393, "r²SCAN": -0.381, "PBEsol": -0.362, "LDA": -0.359, "one-shot HSE06": -0.377}, {"member": "1 Sr for Zr and 1 O vacancy", "note": "Its record lists doubts.", "r²SCAN+rVV10": -1.122, "r²SCAN": -1.146, "PBEsol": -1.093, "LDA": -1.069, "one-shot HSE06": -1.301}, {"member": "1 Al for Zr and 1 interstitial H", "note": "Its record lists doubts.", "r²SCAN+rVV10": -0.294, "r²SCAN": -0.262, "PBEsol": -0.3, "LDA": -0.414, "one-shot HSE06": -0.296}, {"member": "1 La for Zr and 1 interstitial H", "r²SCAN+rVV10": -0.789, "r²SCAN": -0.842, "PBEsol": -0.75, "LDA": -0.748, "one-shot HSE06": -0.909}, {"member": "2 Al for Zr and 1 O vacancy", "r²SCAN+rVV10": -0.468, "r²SCAN": -0.486, "PBEsol": -0.383, "LDA": -0.291, "one-shot HSE06": -0.469}, {"member": "2 Gd for Zr and 1 O vacancy", "r²SCAN+rVV10": -0.586, "r²SCAN": -0.584, "PBEsol": -0.556, "LDA": -0.562, "one-shot HSE06": -0.59}, {"member": "2 La for Zr and 1 O vacancy", "r²SCAN+rVV10": -0.649, "r²SCAN": -0.646, "PBEsol": -0.662, "LDA": -0.698, "one-shot HSE06": -0.706}, {"member": "2 Y for Zr and 1 O vacancy", "r²SCAN+rVV10": -0.559, "r²SCAN": -0.556, "PBEsol": -0.531, "LDA": -0.538, "one-shot HSE06": -0.573}, {"member": "1 Ge for Zr", "note": "Its record lists doubts.", "r²SCAN+rVV10": -0.377, "r²SCAN": -0.379, "PBEsol": -0.374, "LDA": -0.388, "one-shot HSE06": -0.404}, {"member": "1 Si for Zr", "r²SCAN+rVV10": -0.578, "r²SCAN": -0.521, "PBEsol": -0.545, "LDA": -0.74, "one-shot HSE06": -0.616}, {"member": "1 Ti for Zr", "r²SCAN+rVV10": -0.156, "r²SCAN": -0.161, "PBEsol": -0.143, "LDA": -0.149, "one-shot HSE06": -0.188}], "agreement": {"margin": 0.03, "all methods": {"on_each_member's_sign": {"agree": 11, "disagree": 0}, "on_each_pair's_order": {"agree": 44, "disagree": 7, "too_close_to_tell": 4}}, "r²SCAN against r²SCAN+rVV10": {"on_each_member's_sign": {"agree": 11, "disagree": 0}, "on_each_pair's_order": {"agree": 51, "disagree": 0, "too_close_to_tell": 4}, "mean_difference": 0.000636, "mean_absolute_difference_as_percent_of_the_mean_size": 3.5, "mean_absolute_difference_in_changes_between_members_as_percent_of_their_mean_size": 10.9}, "PBEsol against r²SCAN+rVV10": {"on_each_member's_sign": {"agree": 11, "disagree": 0}, "on_each_pair's_order": {"agree": 49, "disagree": 0, "too_close_to_tell": 6}, "mean_difference": 0.0247, "mean_absolute_difference_as_percent_of_the_mean_size": 5.2, "mean_absolute_difference_in_changes_between_members_as_percent_of_their_mean_size": 9.8}, "LDA against r²SCAN+rVV10": {"on_each_member's_sign": {"agree": 11, "disagree": 0}, "on_each_pair's_order": {"agree": 44, "disagree": 5, "too_close_to_tell": 6}, "mean_difference": 0.00136, "mean_absolute_difference_as_percent_of_the_mean_size": 11.7, "mean_absolute_difference_in_changes_between_members_as_percent_of_their_mean_size": 34.0}, "one-shot HSE06 against r²SCAN+rVV10": {"on_each_member's_sign": {"agree": 11, "disagree": 0}, "on_each_pair's_order": {"agree": 51, "disagree": 0, "too_close_to_tell": 4}, "mean_difference": -0.0416, "mean_absolute_difference_as_percent_of_the_mean_size": 8.2, "mean_absolute_difference_in_changes_between_members_as_percent_of_their_mean_size": 21.0}}}, {"quantity": "the segregation energy from the second to the top layer, in eV for each atom of the first-named dopant", "methods_and_checks": ["Single points, in VASP unless another code is named, on r²SCAN+rVV10 structures that the learned potential PET-MAD searched, at 0 K with static nuclei. One-shot HSE06 is HSE06's energy and levels on r²SCAN+rVV10's orbitals, without self-consistency. Each member is in the lowest form that was found to keep its phase and its dopants' depth, and their sites in those needn't be alike. r²SCAN+rVV10's segregation energies, against 4 estimated from annealed surfaces (Y in ZrO2 and Al2O3, Ca in MgO and Mg in Al2O3): 143% off on average (our mark is 50%), and 3 are too large in size; 4 of 4 have the right sign. This missed our marks. Their trends across dopants, and the solution energies, are unchecked. A search with twice the effort, from another seed, found a lower form, by over 0.05 eV a cell, in 3 of 35 of the dopants' depths that keep their phase. The largest gain was 1.05 eV a cell, or 70% of their mean solution energy."], "members": [{"member": "2 N for O and 1 O vacancy", "note": "Its record lists doubts. With the dopants in the second layer, the O vacancy has ended at or partly at the top face, so the values there include its own segregation.", "r²SCAN+rVV10": -0.179, "r²SCAN": -0.15, "PBEsol": -0.144, "LDA": -0.214, "one-shot HSE06": -0.129}, {"member": "1 Sr for Zr and 1 O vacancy", "note": "Its record lists doubts.", "r²SCAN+rVV10": -0.889, "r²SCAN": -0.801, "PBEsol": -0.729, "LDA": -0.848, "one-shot HSE06": -0.704}, {"member": "1 Al for Zr and 1 interstitial H", "note": "Its record lists doubts.", "r²SCAN+rVV10": -0.662, "r²SCAN": -0.67, "PBEsol": -0.599, "LDA": -0.624, "one-shot HSE06": -0.808}, {"member": "1 La for Zr and 1 interstitial H", "r²SCAN+rVV10": -1.729, "r²SCAN": -1.698, "PBEsol": -1.593, "LDA": -1.658, "one-shot HSE06": -1.762}, {"member": "2 Al for Zr and 1 O vacancy", "r²SCAN+rVV10": -0.443, "r²SCAN": -0.401, "PBEsol": -0.377, "LDA": -0.488, "one-shot HSE06": -0.418}, {"member": "2 Gd for Zr and 1 O vacancy", "r²SCAN+rVV10": -0.386, "r²SCAN": -0.358, "PBEsol": -0.324, "LDA": -0.347, "one-shot HSE06": -0.332}, {"member": "2 La for Zr and 1 O vacancy", "r²SCAN+rVV10": -0.829, "r²SCAN": -0.816, "PBEsol": -0.765, "LDA": -0.819, "one-shot HSE06": -0.828}, {"member": "2 Y for Zr and 1 O vacancy", "r²SCAN+rVV10": -0.331, "r²SCAN": -0.293, "PBEsol": -0.256, "LDA": -0.278, "one-shot HSE06": -0.256}, {"member": "1 Ge for Zr", "note": "Its record lists doubts.", "r²SCAN+rVV10": -0.351, "r²SCAN": -0.368, "PBEsol": -0.4, "LDA": -0.414, "one-shot HSE06": -0.528}, {"member": "1 Si for Zr", "r²SCAN+rVV10": -1.092, "r²SCAN": -1.075, "PBEsol": -1.069, "LDA": -1.072, "one-shot HSE06": -1.049}, {"member": "1 Ti for Zr", "r²SCAN+rVV10": -0.104, "r²SCAN": -0.119, "PBEsol": -0.191, "LDA": -0.169, "one-shot HSE06": -0.207}], "agreement": {"margin": 0.03, "all methods": {"on_each_member's_sign": {"agree": 11, "disagree": 0}, "on_each_pair's_order": {"agree": 48, "disagree": 5, "too_close_to_tell": 2}}, "r²SCAN against r²SCAN+rVV10": {"on_each_member's_sign": {"agree": 11, "disagree": 0}, "on_each_pair's_order": {"agree": 52, "disagree": 0, "too_close_to_tell": 3}, "mean_difference": 0.0224, "mean_absolute_difference_as_percent_of_the_mean_size": 4.7, "mean_absolute_difference_in_changes_between_members_as_percent_of_their_mean_size": 6.4}, "PBEsol against r²SCAN+rVV10": {"on_each_member's_sign": {"agree": 11, "disagree": 0}, "on_each_pair's_order": {"agree": 50, "disagree": 3, "too_close_to_tell": 2}, "mean_difference": 0.0498, "mean_absolute_difference_as_percent_of_the_mean_size": 11.7, "mean_absolute_difference_in_changes_between_members_as_percent_of_their_mean_size": 14.9}, "LDA against r²SCAN+rVV10": {"on_each_member's_sign": {"agree": 11, "disagree": 0}, "on_each_pair's_order": {"agree": 52, "disagree": 1, "too_close_to_tell": 2}, "mean_difference": 0.00582, "mean_absolute_difference_as_percent_of_the_mean_size": 6.9, "mean_absolute_difference_in_changes_between_members_as_percent_of_their_mean_size": 10.7}, "one-shot HSE06 against r²SCAN+rVV10": {"on_each_member's_sign": {"agree": 11, "disagree": 0}, "on_each_pair's_order": {"agree": 48, "disagree": 5, "too_close_to_tell": 2}, "mean_difference": -0.00236, "mean_absolute_difference_as_percent_of_the_mean_size": 12.8, "mean_absolute_difference_in_changes_between_members_as_percent_of_their_mean_size": 23.0}}}, {"quantity": "the change in the top's vacuum level over the bottom's, with the dopants in the top layer, in eV", "methods_and_checks": ["Single points, in VASP unless another code is named, on r²SCAN+rVV10 structures that the learned potential PET-MAD searched, at 0 K with static nuclei. One-shot HSE06 is HSE06's energy and levels on r²SCAN+rVV10's orbitals, without self-consistency. Each member is in the lowest form that was found to keep its phase and its dopants' depth, and their sites in those needn't be alike. It hasn't been checked against measurements. A search with twice the effort, from another seed, found a lower form, by over 0.05 eV a cell, in 3 of 35 of the dopants' depths that keep their phase. The largest gain was 1.05 eV a cell, or 70% of their mean solution energy. A doped film often has several nearly tied forms, and which is lowest can change the vacuum's step by 1 eV, or as much as its whole size."], "members": [{"member": "2 N for O and 1 O vacancy", "note": "Its record lists doubts. With the dopants in the second layer, the O vacancy has ended at or partly at the top face, so the values there include its own segregation.", "r²SCAN+rVV10": -0.68, "r²SCAN": -0.68, "PBEsol": -0.63, "LDA": -0.63}, {"member": "1 Sr for Zr and 1 O vacancy", "note": "Its record lists doubts.", "r²SCAN+rVV10": -0.34, "r²SCAN": -0.35, "PBEsol": -0.35, "LDA": -0.35}, {"member": "1 Al for Zr and 1 interstitial H", "note": "Its record lists doubts.", "r²SCAN+rVV10": -0.4, "r²SCAN": -0.4, "PBEsol": -0.4, "LDA": -0.42}, {"member": "1 La for Zr and 1 interstitial H", "r²SCAN+rVV10": -0.97, "r²SCAN": -0.97, "PBEsol": -0.95, "LDA": -0.98}, {"member": "2 Al for Zr and 1 O vacancy", "r²SCAN+rVV10": 0.28, "r²SCAN": 0.28, "PBEsol": 0.25, "LDA": 0.24}, {"member": "2 Gd for Zr and 1 O vacancy", "r²SCAN+rVV10": -0.28, "r²SCAN": -0.28, "PBEsol": -0.28, "LDA": -0.28}, {"member": "2 La for Zr and 1 O vacancy", "r²SCAN+rVV10": -0.53, "r²SCAN": -0.53, "PBEsol": -0.52, "LDA": -0.53}, {"member": "2 Y for Zr and 1 O vacancy", "r²SCAN+rVV10": -0.27, "r²SCAN": -0.27, "PBEsol": -0.27, "LDA": -0.27}, {"member": "1 Ge for Zr", "note": "Its record lists doubts.", "r²SCAN+rVV10": 0.4, "r²SCAN": 0.4, "PBEsol": 0.38, "LDA": 0.38}, {"member": "1 Si for Zr", "r²SCAN+rVV10": 0.33, "r²SCAN": 0.33, "PBEsol": 0.31, "LDA": 0.31}, {"member": "1 Ti for Zr", "r²SCAN+rVV10": 0.3, "r²SCAN": 0.31, "PBEsol": 0.28, "LDA": 0.28}], "agreement": {"margin": 0.05, "all methods": {"on_each_member's_sign": {"agree": 11, "disagree": 0}, "on_each_pair's_order": {"agree": 50, "disagree": 0, "too_close_to_tell": 5}}, "r²SCAN against r²SCAN+rVV10": {"on_each_member's_sign": {"agree": 11, "disagree": 0}, "on_each_pair's_order": {"agree": 50, "disagree": 0, "too_close_to_tell": 5}, "mean_difference": 0.0, "mean_absolute_difference_as_percent_of_the_mean_size": 0.4, "mean_absolute_difference_in_changes_between_members_as_percent_of_their_mean_size": 0.7}, "PBEsol against r²SCAN+rVV10": {"on_each_member's_sign": {"agree": 11, "disagree": 0}, "on_each_pair's_order": {"agree": 50, "disagree": 0, "too_close_to_tell": 5}, "mean_difference": -0.00182, "mean_absolute_difference_as_percent_of_the_mean_size": 3.8, "mean_absolute_difference_in_changes_between_members_as_percent_of_their_mean_size": 4.7}, "LDA against r²SCAN+rVV10": {"on_each_member's_sign": {"agree": 11, "disagree": 0}, "on_each_pair's_order": {"agree": 51, "disagree": 0, "too_close_to_tell": 4}, "mean_difference": -0.00818, "mean_absolute_difference_as_percent_of_the_mean_size": 4.0, "mean_absolute_difference_in_changes_between_members_as_percent_of_their_mean_size": 4.3}}}, {"quantity": "the solution energy in the middle, against the dopants' and the host's own compounds, in eV for each atom of the first-named dopant", "methods_and_checks": ["Single points, in VASP unless another code is named, on r²SCAN+rVV10 structures that the learned potential PET-MAD searched, at 0 K with static nuclei. One-shot HSE06 is HSE06's energy and levels on r²SCAN+rVV10's orbitals, without self-consistency. Each member is in the lowest form that was found to keep its phase and its dopants' depth, and their sites in those needn't be alike. r²SCAN+rVV10's segregation energies, against 4 estimated from annealed surfaces (Y in ZrO2 and Al2O3, Ca in MgO and Mg in Al2O3): 143% off on average (our mark is 50%), and 3 are too large in size; 4 of 4 have the right sign. This missed our marks. Their trends across dopants, and the solution energies, are unchecked. A search with twice the effort, from another seed, found a lower form, by over 0.05 eV a cell, in 3 of 35 of the dopants' depths that keep their phase. The largest gain was 1.05 eV a cell, or 70% of their mean solution energy."], "members": [{"member": "1 Sr for Zr and 1 O vacancy", "note": "Its record lists doubts.", "r²SCAN+rVV10": 1.377, "r²SCAN": 1.299, "PBEsol": 1.238, "LDA": 1.355, "one-shot HSE06": 1.308}, {"member": "2 Al for Zr and 1 O vacancy", "r²SCAN+rVV10": 1.597, "r²SCAN": 1.531, "PBEsol": 1.445, "LDA": 1.547, "one-shot HSE06": 1.483}, {"member": "2 Gd for Zr and 1 O vacancy", "r²SCAN+rVV10": 0.647, "r²SCAN": 0.637, "PBEsol": 0.608, "LDA": 0.622, "one-shot HSE06": 0.624}, {"member": "2 La for Zr and 1 O vacancy", "r²SCAN+rVV10": 0.764, "r²SCAN": 0.74, "PBEsol": 0.735, "LDA": 0.787, "one-shot HSE06": 0.745}, {"member": "2 Y for Zr and 1 O vacancy", "r²SCAN+rVV10": 0.678, "r²SCAN": 0.658, "PBEsol": 0.629, "LDA": 0.653, "one-shot HSE06": 0.638}, {"member": "1 Ge for Zr", "note": "Its record lists doubts.", "r²SCAN+rVV10": 1.12, "r²SCAN": 1.086, "PBEsol": 1.035, "LDA": 1.142, "one-shot HSE06": 1.129}, {"member": "1 Si for Zr", "r²SCAN+rVV10": 2.079, "r²SCAN": 2.11, "PBEsol": 2.014, "LDA": 2.054, "one-shot HSE06": 2.209}, {"member": "1 Ti for Zr", "r²SCAN+rVV10": 0.352, "r²SCAN": 0.357, "PBEsol": 0.302, "LDA": 0.327, "one-shot HSE06": 0.418}], "agreement": {"margin": 0.03, "all methods": {"on_each_member's_sign": {"agree": 8, "disagree": 0}, "on_each_pair's_order": {"agree": 27, "disagree": 0, "too_close_to_tell": 1}}, "r²SCAN against r²SCAN+rVV10": {"on_each_member's_sign": {"agree": 8, "disagree": 0}, "on_each_pair's_order": {"agree": 27, "disagree": 0, "too_close_to_tell": 1}, "mean_difference": -0.0245, "mean_absolute_difference_as_percent_of_the_mean_size": 3.1, "mean_absolute_difference_in_changes_between_members_as_percent_of_their_mean_size": 6.2}, "PBEsol against r²SCAN+rVV10": {"on_each_member's_sign": {"agree": 8, "disagree": 0}, "on_each_pair's_order": {"agree": 27, "disagree": 0, "too_close_to_tell": 1}, "mean_difference": -0.076, "mean_absolute_difference_as_percent_of_the_mean_size": 7.1, "mean_absolute_difference_in_changes_between_members_as_percent_of_their_mean_size": 7.7}, "LDA against r²SCAN+rVV10": {"on_each_member's_sign": {"agree": 8, "disagree": 0}, "on_each_pair's_order": {"agree": 28, "disagree": 0}, "mean_difference": -0.0159, "mean_absolute_difference_as_percent_of_the_mean_size": 2.5, "mean_absolute_difference_in_changes_between_members_as_percent_of_their_mean_size": 3.9}, "one-shot HSE06 against r²SCAN+rVV10": {"on_each_member's_sign": {"agree": 8, "disagree": 0}, "on_each_pair's_order": {"agree": 27, "disagree": 0, "too_close_to_tell": 1}, "mean_difference": -0.0075, "mean_absolute_difference_as_percent_of_the_mean_size": 5.5, "mean_absolute_difference_in_changes_between_members_as_percent_of_their_mean_size": 13.1}}}, {"quantity": "the solution energy in the top layer, against the dopants' and the host's own compounds, in eV for each atom of the first-named dopant", "methods_and_checks": ["Single points, in VASP unless another code is named, on r²SCAN+rVV10 structures that the learned potential PET-MAD searched, at 0 K with static nuclei. One-shot HSE06 is HSE06's energy and levels on r²SCAN+rVV10's orbitals, without self-consistency. Each member is in the lowest form that was found to keep its phase and its dopants' depth, and their sites in those needn't be alike. r²SCAN+rVV10's segregation energies, against 4 estimated from annealed surfaces (Y in ZrO2 and Al2O3, Ca in MgO and Mg in Al2O3): 143% off on average (our mark is 50%), and 3 are too large in size; 4 of 4 have the right sign. This missed our marks. Their trends across dopants, and the solution energies, are unchecked. A search with twice the effort, from another seed, found a lower form, by over 0.05 eV a cell, in 3 of 35 of the dopants' depths that keep their phase. The largest gain was 1.05 eV a cell, or 70% of their mean solution energy."], "members": [{"member": "1 Sr for Zr and 1 O vacancy", "note": "Its record lists doubts.", "r²SCAN+rVV10": -0.634, "r²SCAN": -0.649, "PBEsol": -0.584, "LDA": -0.563, "one-shot HSE06": -0.696}, {"member": "2 Al for Zr and 1 O vacancy", "r²SCAN+rVV10": 0.685, "r²SCAN": 0.643, "PBEsol": 0.684, "LDA": 0.768, "one-shot HSE06": 0.596}, {"member": "2 Gd for Zr and 1 O vacancy", "r²SCAN+rVV10": -0.325, "r²SCAN": -0.305, "PBEsol": -0.272, "LDA": -0.286, "one-shot HSE06": -0.297}, {"member": "2 La for Zr and 1 O vacancy", "r²SCAN+rVV10": -0.714, "r²SCAN": -0.723, "PBEsol": -0.692, "LDA": -0.73, "one-shot HSE06": -0.789}, {"member": "2 Y for Zr and 1 O vacancy", "r²SCAN+rVV10": -0.212, "r²SCAN": -0.191, "PBEsol": -0.158, "LDA": -0.164, "one-shot HSE06": -0.19}, {"member": "1 Ge for Zr", "note": "Its record lists doubts.", "r²SCAN+rVV10": 0.392, "r²SCAN": 0.339, "PBEsol": 0.26, "LDA": 0.34, "one-shot HSE06": 0.197}, {"member": "1 Si for Zr", "r²SCAN+rVV10": 0.409, "r²SCAN": 0.513, "PBEsol": 0.4, "LDA": 0.242, "one-shot HSE06": 0.543}, {"member": "1 Ti for Zr", "r²SCAN+rVV10": 0.093, "r²SCAN": 0.078, "PBEsol": -0.032, "LDA": 0.01, "one-shot HSE06": 0.023}], "agreement": {"margin": 0.03, "all methods": {"on_each_member's_sign": {"agree": 7, "disagree": 1}, "on_each_pair's_order": {"agree": 27, "disagree": 1}}, "r²SCAN against r²SCAN+rVV10": {"on_each_member's_sign": {"agree": 8, "disagree": 0}, "on_each_pair's_order": {"agree": 27, "disagree": 0, "too_close_to_tell": 1}, "mean_difference": 0.00137, "mean_absolute_difference_as_percent_of_the_mean_size": 8.1, "mean_absolute_difference_in_changes_between_members_as_percent_of_their_mean_size": 8.7}, "PBEsol against r²SCAN+rVV10": {"on_each_member's_sign": {"agree": 7, "disagree": 1}, "on_each_pair's_order": {"agree": 27, "disagree": 0, "too_close_to_tell": 1}, "mean_difference": -0.011, "mean_absolute_difference_as_percent_of_the_mean_size": 12.9, "mean_absolute_difference_in_changes_between_members_as_percent_of_their_mean_size": 13.7}, "LDA against r²SCAN+rVV10": {"on_each_member's_sign": {"agree": 7, "disagree": 0, "too_close_to_tell": 1}, "on_each_pair's_order": {"agree": 27, "disagree": 0, "too_close_to_tell": 1}, "mean_difference": -0.00962, "mean_absolute_difference_as_percent_of_the_mean_size": 16.1, "mean_absolute_difference_in_changes_between_members_as_percent_of_their_mean_size": 16.5}, "one-shot HSE06 against r²SCAN+rVV10": {"on_each_member's_sign": {"agree": 7, "disagree": 0, "too_close_to_tell": 1}, "on_each_pair's_order": {"agree": 27, "disagree": 0, "too_close_to_tell": 1}, "mean_difference": -0.0384, "mean_absolute_difference_as_percent_of_the_mean_size": 19.5, "mean_absolute_difference_in_changes_between_members_as_percent_of_their_mean_size": 18.2}}}, {"quantity": "the solution energy in the middle, against the dopants' and the host's own compounds and free H2O at 0 K, in eV for each atom of the first-named dopant", "methods_and_checks": ["Single points, in VASP unless another code is named, on r²SCAN+rVV10 structures that the learned potential PET-MAD searched, at 0 K with static nuclei. One-shot HSE06 is HSE06's energy and levels on r²SCAN+rVV10's orbitals, without self-consistency. Each member is in the lowest form that was found to keep its phase and its dopants' depth, and their sites in those needn't be alike. r²SCAN+rVV10's segregation energies, against 4 estimated from annealed surfaces (Y in ZrO2 and Al2O3, Ca in MgO and Mg in Al2O3): 143% off on average (our mark is 50%), and 3 are too large in size; 4 of 4 have the right sign. This missed our marks. Their trends across dopants, and the solution energies, are unchecked. A search with twice the effort, from another seed, found a lower form, by over 0.05 eV a cell, in 3 of 35 of the dopants' depths that keep their phase. The largest gain was 1.05 eV a cell, or 70% of their mean solution energy."], "members": [{"member": "1 Al for Zr and 1 interstitial H", "note": "Its record lists doubts.", "r²SCAN+rVV10": 0.995, "r²SCAN": 1.003, "PBEsol": 1.01, "LDA": 1.007, "one-shot HSE06": 1.163}, {"member": "1 La for Zr and 1 interstitial H", "r²SCAN+rVV10": 0.665, "r²SCAN": 0.765, "PBEsol": 0.639, "LDA": 0.409, "one-shot HSE06": 0.867}], "agreement": {"margin": 0.03, "all methods": {"on_each_member's_sign": {"agree": 2, "disagree": 0}, "on_each_pair's_order": {"agree": 1, "disagree": 0}}, "r²SCAN against r²SCAN+rVV10": {"on_each_member's_sign": {"agree": 2, "disagree": 0}, "on_each_pair's_order": {"agree": 1, "disagree": 0}, "mean_difference": 0.054, "mean_absolute_difference_as_percent_of_the_mean_size": 6.5, "mean_absolute_difference_in_changes_between_members_as_percent_of_their_mean_size": 27.9}, "PBEsol against r²SCAN+rVV10": {"on_each_member's_sign": {"agree": 2, "disagree": 0}, "on_each_pair's_order": {"agree": 1, "disagree": 0}, "mean_difference": -0.0055, "mean_absolute_difference_as_percent_of_the_mean_size": 2.5, "mean_absolute_difference_in_changes_between_members_as_percent_of_their_mean_size": 12.4}, "LDA against r²SCAN+rVV10": {"on_each_member's_sign": {"agree": 2, "disagree": 0}, "on_each_pair's_order": {"agree": 1, "disagree": 0}, "mean_difference": -0.122, "mean_absolute_difference_as_percent_of_the_mean_size": 16.1, "mean_absolute_difference_in_changes_between_members_as_percent_of_their_mean_size": 81.2}, "one-shot HSE06 against r²SCAN+rVV10": {"on_each_member's_sign": {"agree": 2, "disagree": 0}, "on_each_pair's_order": {"agree": 1, "disagree": 0}, "mean_difference": 0.185, "mean_absolute_difference_as_percent_of_the_mean_size": 22.3, "mean_absolute_difference_in_changes_between_members_as_percent_of_their_mean_size": 10.3}}}, {"quantity": "the solution energy in the top layer, against the dopants' and the host's own compounds and free H2O at 0 K, in eV for each atom of the first-named dopant", "methods_and_checks": ["Single points, in VASP unless another code is named, on r²SCAN+rVV10 structures that the learned potential PET-MAD searched, at 0 K with static nuclei. One-shot HSE06 is HSE06's energy and levels on r²SCAN+rVV10's orbitals, without self-consistency. Each member is in the lowest form that was found to keep its phase and its dopants' depth, and their sites in those needn't be alike. r²SCAN+rVV10's segregation energies, against 4 estimated from annealed surfaces (Y in ZrO2 and Al2O3, Ca in MgO and Mg in Al2O3): 143% off on average (our mark is 50%), and 3 are too large in size; 4 of 4 have the right sign. This missed our marks. Their trends across dopants, and the solution energies, are unchecked. A search with twice the effort, from another seed, found a lower form, by over 0.05 eV a cell, in 3 of 35 of the dopants' depths that keep their phase. The largest gain was 1.05 eV a cell, or 70% of their mean solution energy."], "members": [{"member": "1 Al for Zr and 1 interstitial H", "note": "Its record lists doubts.", "r²SCAN+rVV10": 0.038, "r²SCAN": 0.071, "PBEsol": 0.11, "LDA": -0.03, "one-shot HSE06": 0.059}, {"member": "1 La for Zr and 1 interstitial H", "r²SCAN+rVV10": -1.853, "r²SCAN": -1.775, "PBEsol": -1.704, "LDA": -1.997, "one-shot HSE06": -1.804}], "agreement": {"margin": 0.03, "all methods": {"on_each_member's_sign": {"agree": 1, "disagree": 0, "too_close_to_tell": 1}, "on_each_pair's_order": {"agree": 1, "disagree": 0}}, "r²SCAN against r²SCAN+rVV10": {"on_each_member's_sign": {"agree": 2, "disagree": 0}, "on_each_pair's_order": {"agree": 1, "disagree": 0}, "mean_difference": 0.0555, "mean_absolute_difference_as_percent_of_the_mean_size": 5.9, "mean_absolute_difference_in_changes_between_members_as_percent_of_their_mean_size": 2.4}, "PBEsol against r²SCAN+rVV10": {"on_each_member's_sign": {"agree": 2, "disagree": 0}, "on_each_pair's_order": {"agree": 1, "disagree": 0}, "mean_difference": 0.111, "mean_absolute_difference_as_percent_of_the_mean_size": 11.7, "mean_absolute_difference_in_changes_between_members_as_percent_of_their_mean_size": 4.1}, "LDA against r²SCAN+rVV10": {"on_each_member's_sign": {"agree": 1, "disagree": 0, "too_close_to_tell": 1}, "on_each_pair's_order": {"agree": 1, "disagree": 0}, "mean_difference": -0.106, "mean_absolute_difference_as_percent_of_the_mean_size": 11.2, "mean_absolute_difference_in_changes_between_members_as_percent_of_their_mean_size": 4.0}, "one-shot HSE06 against r²SCAN+rVV10": {"on_each_member's_sign": {"agree": 2, "disagree": 0}, "on_each_pair's_order": {"agree": 1, "disagree": 0}, "mean_difference": 0.035, "mean_absolute_difference_as_percent_of_the_mean_size": 3.7, "mean_absolute_difference_in_changes_between_members_as_percent_of_their_mean_size": 1.5}}}]}